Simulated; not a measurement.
{"formula": "VO(TeO3)", "space_group": "P2_1/c", "property": "Bader charges", "method": {"name": "r²SCAN+U (U = 1 eV on V), with Bader's analysis of the density", "program": "our DFT code", "known_error": "In our tests on over 100 crystals, our DFT code's and VASP's mean charges of an element differed by 0.01 e in the median, and by about 0.3 e at most, in perchlorates, where our DFT code's match a calculation with all the electrons."}, "notes": ["Sites are numbered by element in the order of the structure's list, and are given only where an element's atoms differ by 0.05 e or more.", "A Bader charge is not an oxidation state: in a salt it's usually smaller, and in an alloy it also counts how the atoms share the space.", "Our own script averages the atoms' charges, and gives any maximum of the density on a bond between two like atoms of a non-metal or metalloid to those atoms.", "The values leave out spin–orbit coupling.", "The remaining notes are on the crystal's structure and ground state.", "r²SCAN+U can choose the wrong magnetic order, or give one to a crystal that really has none.", "A U can give moments to a compound with one d electron that really has none, as it does the metal SrVO₃, and VO₂, whose ions really pair."], "values": {"mean_charges_e": {"V": 2.19, "Te": 2.47, "O": -1.17}, "charges_of_unlike_sites_e": {"O1": -1.19, "O2": -1.25, "O3": -1.0, "O4": -1.22}, "mean_basin_volumes_Å3": {"V": 7.1, "Te": 16.1, "O": 13.5}}, "structure": {"cell": {"a": 5.114, "b": 4.944, "c": 12.675, "beta": 106}, "sites": [["V", "4e", 0.1182, 0.2237, 0.067], ["Te", "4e", 0.3223, 0.195, 0.3341], ["O", "4e", 0.0723, 0.0769, 0.2019], ["O", "4e", 0.126, 0.0491, 0.4304], ["O", "4e", 0.2391, 0.548, 0.5142], ["O", "4e", 0.4456, 0.1121, 0.6597]], "relaxed_in": "r²SCAN+U (U = 1 eV on V)", "starting_structure": "a calculated one from the Materials Project"}, "ground_state": {"method": "r²SCAN+U", "program": "our DFT code", "energy_above_hull_meV_per_atom": 0, "magnetic_order": "ferromagnetic"}, "notes_on_the_results": {"notes": ["The remaining notes are on the crystal's structure and ground state.", "Another structure of this formula, a measured one (COD 1530411) in space group P2_1/c too but with its atoms arranged differently, lies 10 meV per atom above the crystal.", "The gap depends on the magnetic order: on the k-points of the final runs in r²SCAN+U, an order with opposed spins at +1.2 meV per V has a gap about 0.4 eV wider than the given order's."]}, "run_times": {"this_property": ["Our DFT code, r²SCAN+U single point with Bader charges (24 atoms, 144 k-points, spin-polarised): 55 s on 16 vCPUs (AMD EPYC)."]}}